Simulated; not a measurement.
{"formula": "FePt2Zn", "space_group": "P4/mmm", "property": "surface energy and work function", "of": {"face": "(1 0 0)", "termination": "half a plane of FeZn, with 2 Pt at 1.40 Å beneath it as cut"}, "method": {"name": "r²SCAN on a slab", "program": "dft", "known_error": "In our r²SCAN tests on four faces of Fe and Ni, work functions were 0.25 to 1.0 eV too low, and Fe's mean surface energy matched measurement; other magnets' are untested."}, "notes": ["The slab was started in the crystal's magnetic order, and no other was tried at the face.", "The surface stress is rough: in our test on one face of a metal, it went from 0.8 to 1.9 N/m with the mesh and the thickness.", "The moments are sizes, for each element's outermost atoms, however deep those lie. Each is within a sphere whose radius is about 0.4 of its atom's shortest bond, so a change in that bond at the face changes the value by that alone.", "The cut leaves half of one plane on each side, and a face that ends in a whole plane can have very different values.", "The slab is bare and stoichiometric. A learned potential (PET-OMat) chose its cut and starting positions, from which r²SCAN relaxed it. A reconstruction may have been missed, and no other thickness was tried.", "The values leave out spin–orbit coupling.", "The remaining notes are on the crystal's structure and ground state.", "r²SCAN puts the magnetic metals Cr, Fe and Co too low in energy beside many of their compounds, so one that has been made can seem unstable, most of all where that element is among its competing phases.", "r²SCAN can give a metal moments that are too large, or that the real one lacks, and can choose the wrong order."], "structure": {"cell": {"a": 2.798, "c": 7.17}, "sites": [["Fe", "1a", 0, 0, 0], ["Pt", "2h", 0.5, 0.5, 0.2495], ["Zn", "1b", 0, 0, 0.5]], "relaxed_in": "r²SCAN", "starting_structure": "a calculated one from the Alexandria database", "slab": {"atoms": 32, "thickness_A": 11.2, "surface_cell": {"a": 2.8, "b": 14.34, "gamma": 90.0}}}, "values": {"surface_energy_J_per_m2": 2.05, "work_function_eV": 4.38, "tensile_surface_stress_averaged_over_directions_N_per_m": 1.6, "outer_atoms_move_out_from_slab_middle_A": {"Fe": -0.25, "Zn": -0.07}, "moment_within_spheres_of_topmost_atoms_μB": {"Fe": 3.32}, "their_moment_within_spheres_in_the_crystal_μB": {"Fe": 3.35}}, "ground_state": {"method": "r²SCAN", "program": "dft", "energy_above_hull_meV_per_atom": 2, "magnetic_order": "ferromagnetic"}, "notes_on_the_results": {"notes": ["The cut breaks 19.9 Fe–Pt (2.67 Å), 19.9 Pt–Zn (2.67 Å), 10.0 Pt–Pt (2.80 Å), 5.0 Fe–Fe (2.80 Å) and 5.0 Zn–Zn (2.80 Å) bonds per nm², for the two new faces together.", "Another cut of this face gives 2.06 J/m², as the mean of its two sides.", "Another cut of this face gives 1.99 J/m²."]}, "run_times": {"this_property": ["The learned potential PET-OMat, first guess at the structure, which DFT may not use (4 atoms): 6 s on 4 vCPUs (AMD EPYC).", "The learned potential PET-OMat, screening and relaxations of candidate slabs, 3 runs (at most 96 atoms): from 23 s (1 face) to 1.7 min (14 faces) on 16 vCPUs, summing to 2.6 min.", "r²SCAN relaxation in a fixed cell, 5 runs (spin-polarised, cell with vacuum): from 22 s (16 atoms, 91 k-points, 3 steps) to 3.8 min (32 atoms, 39 k-points, 12 steps) on 16 vCPUs, summing to 6.9 min.", "r²SCAN single point, 7 runs (spin-polarised): from 15 s (8 atoms, 2,000 k-points) to 5.0 min (32 atoms, 80 k-points, cell with vacuum) on 16 vCPUs, summing to 9.9 min.", "r²SCAN single point, 2 runs (4 atoms, spin-polarised): 56 s (3,840 k-points) and 80 s (3,600 k-points) on 4 vCPUs (Intel Xeon).", "Together these used 5.3 vCPU-hours.", "These runs were for 5 cuts of its faces together."]}}